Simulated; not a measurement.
{"formula": "Fe3Al", "space_group": "I4/mmm", "property": "electric field gradients and quadrupole couplings", "method": {"name": "r²SCAN", "program": "dft", "known_error": "In our tests on 74 crystals, none a known magnet or with a U, 83 quadrupole couplings lay typically 10% from the measured ones, but small ones can be far off, and in four salts with nearly degenerate d orbitals Fe's Mössbauer splittings were mostly 1.6 to 3 times too large."}, "notes": ["The gradients are for atoms at rest. Vzz is the tensor's principal value of largest size. A coupling is the size of eQVzz/h, for the isotope's tabulated quadrupole moment Q (Stone, IAEA, INDC(NDS)-0833, 2021). A site's number counts its element's sites in the structure's order.", "The gradients are those of the magnetic state, whose order, uneven filling of the orbitals or slight distortion can give a site a gradient or an asymmetry that the structure's symmetry forbids. Where it makes a site's atoms differ, the largest is given. An NQR line leaves out the hyperfine field of that order, which would split it.", "The remaining notes are on the crystal's structure and ground state.", "r²SCAN puts the magnetic metals Cr, Fe and Co too low in energy beside many of their compounds, so one that has been made can seem unstable, most of all where that element is among its competing phases.", "r²SCAN can give a metal moments that are too large, or that the real one lacks, and can choose the wrong order."], "caution": "Some of these results are doubtful; see the notes after them.", "structure": {"cell": {"a": 3.861, "c": 13.059}, "sites": [["Fe", "4c", 0, 0.5, 0], ["Fe", "4d", 0, 0.5, 0.25], ["Fe", "4e", 0, 0, 0.1265], ["Al", "4e", 0, 0, 0.3725]], "relaxed_in": "r²SCAN", "starting_structure": "a calculated one from the Alexandria database"}, "values": {"sites": {"Fe1": {"Vzz_1e21_V_per_m2": -5.34, "asymmetry": 0.09}, "Fe2": {"Vzz_1e21_V_per_m2": 2.53, "asymmetry": 0.0}, "Fe3": {"Vzz_1e21_V_per_m2": -1.55, "asymmetry": 0.0}, "Al": {"Vzz_1e21_V_per_m2": 0.27, "asymmetry": 0.0, "Vzz_axis": "along c", "isotope": "27Al", "quadrupole_coupling_size_MHz": 0.974, "highest_NQR_line_MHz": 0.292}}}, "ground_state": {"method": "r²SCAN", "program": "dft", "energy_above_hull_meV_per_atom": 30, "magnetic_order": "ferromagnetic"}, "notes_on_the_results": {"notes": ["By Löwdin's projections, Al's p orbital along the axis of Vzz holds 0.92 electrons, and the two across it 0.96 each on average. These counts move charge from anions to cations, so they compare only between sites with like neighbours, and to about 0.03 electron. In our tests an imbalance of under 0.2 electron followed the gradient poorly.", "At Fe1, Fe2 and Fe3, a coarser mesh of k-points may change the gradient by up to a quarter, or by 0.04 × 10²¹ V/m² where it is small.", "The remaining notes are on the crystal's structure and ground state.", "The crystal lies 30 meV per atom above another structure of this formula, one from our own calculations in space group R-3m."]}, "run_times": {"this_property": ["r²SCAN single point with electric field gradients, 2 runs (8 atoms, spin-polarised): 31 s (1,944 k-points) and 49 s (3,969 k-points) on 16 vCPUs (AMD EPYC).", "r²SCAN single point (8 atoms, 972 k-points, spin-polarised): 2.4 min on 4 vCPUs (Intel Xeon).", "Together these used 31 vCPU-minutes."]}}